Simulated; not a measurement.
{"step": "CHCCHCHC* → CCHCHC* + CH*", "face": "Ir(111)", "about": "Part of a network of reactions for the thermal atomic layer deposition of Ir on itself. The slab was cut from the crystal at rev-vdW-DF2's lattice (a = 3.859 Å), and is 11.1 Å thick, with its lowest 67% of atoms held. In rev-vdW-DF2's tests of this slab with Cl, CO and an adatom, a finer k-mesh than the energies' moved an energy of adsorption by up to 0.02 eV (1.0%), a wider cell (where the site was the same) by 0.05 eV (2.3%), and more held layers by 0.06 eV (2.9%), where the percentages are of those energies' mean size.", "method": "Plane-wave PAW DFT in our DFT code. rev-vdW-DF2 made the structures and vibrations, from starts that learned potentials proposed, and r²SCAN+rVV10, optB88-vdW and RPBE are single points on those structures. optB88-vdW is close kin to rev-vdW-DF2, so their agreement shows little, and RPBE has no dispersion, so it binds large fragments too weakly. A star marks what is adsorbed. Each fragment is alone in its cell on a clean face, where a film that grows is crowded and rough. Energies are electronic, with no zero-point energy unless they say so. The slab is Ir96, with its lowest 64 atoms held, in a cell of 1.03 nm² by 27.5 Å, with a dipole correction. Its k-mesh is 2×2 shifted for structures and 3×3 shifted for energies, which are extrapolated from a Gaussian smearing of 0.2 eV. Each energy had a search for lower electronic states. rev-vdW-DF2's also tested for a magnet, and the other methods have spin only where it found one. Wavenumbers are with the slab held still, so by the reduced mass the stretch of a bond to one of its atoms is too low, by up to about half where that atom is much the lighter. Reactants and products are each at their lowest found, and apart, from runs that aren't among those timed here. Atoms count as bonded within 1.22 times the sum of their covalent radii plus 0.1 Å, and hollows of different stacking aren't told apart.", "search": "The learned potential PET-MAD began 18 scans and 40 guesses with the bonds half made, and refined the lowest, which it also tried at 24 other places. Another learned potential climbed from 32 copies of the lowest tops. A second search began from a low pose of CHCCHCHC* that DFT had relaxed, and DFT also tried pulling that apart. DFT tried 2 of the lowest paths, and a lower one may exist. Moves between sites and conformers are taken to be faster than the step. One calculator jumped between all these structures, which is the likely cause of any warning on its trajectory's energy.", "known_errors": ["Against 15 barriers of small molecules on Ru, Rh, Ir and NiAl, derived from measurements (three are those of functionals that match molecular beams, one of them RPBE), the mean absolute error was 0.41 eV (46% of the mean size) in rev-vdW-DF2, 0.50 (55%) in r²SCAN+rVV10, 0.35 (39%) in optB88-vdW and 0.16 (18%) in RPBE. On average rev-vdW-DF2 put the 7 from the gas 0.56 eV (77%) too low, the 5 splittings on the surface 0.29 eV (31%) too low and the 3 recombinations 0.28 eV (22%) too high. In rev-vdW-DF2, 29 differences between them of over 0.2 eV (0.87 on average) were 58% off, and 86% had the right sign. So rev-vdW-DF2 missed our pass mark (0.2 eV and 25%, with differences under 50% off and 85% right in sign). RPBE met it. Trends between faces are barely tested. No measured case had a halogen, a precursor or a large ligand, or was on Mo or a silicide.", "A random 162 steps were searched again on PET-MAD alone, about three times as hard and from another seed. In rev-vdW-DF2 its top was over 0.1 eV lower (about 14% of a typical barrier) in 24, and that much higher in 11. Only 10 of the lower ones were converged saddles that lead to the products, and those were at most 0.5 eV lower.", "As a test of the program alone, VASP made r²SCAN+rVV10 single points on the same structures for 1099 steps of smaller fragments without spin. Its barriers differed from our DFT code's by a mean 0.004 eV (0.6% of their mean size), and by at most 0.03."], "outcome": "On the lowest proposed path DFT found no saddle, and its start relaxed straight to the products. The top is no stationary point: DFT relaxed it with its reacting coordinates held where PET-MAD's path was highest, and with springs on any other bond within the adsorbate that was about to part.", "top_above_the_reactants_eV": {"r²SCAN+rVV10": 0.95, "optB88-vdW": 0.99, "RPBE": 0.98}, "reaction_energy_eV": {"rev-vdW-DF2": -0.46, "r²SCAN+rVV10": -0.66, "optB88-vdW": -0.28, "RPBE": -0.27, "range": "0.39 eV, 93% of their mean size (0.38 eV without RPBE)", "signs": "agree"}, "rates": {"about": "By transition-state theory, at kT/h over the highest in free energy of the top and the two sides, with no tunnelling, diffusion or count of equivalent paths. Where two fragments meet, a constant is per site, and is to be multiplied by both coverages. The adsorbate's atoms vibrate harmonically on a rigid slab, with imaginary modes and those under 50 cm⁻¹ raised to that, which understates the entropy of what is loosely bound.", "°C": [200, 300, 400], "forward": {"rev-vdW-DF2_zero_point_change_to_the_top_eV": -0.07, "rev-vdW-DF2_prefactor_over_the_top_at_300_°C_per_s": "4.0e+12", "log10_rate_constant_per_s": {"rev-vdW-DF2": [3.3, 4.9, 6.1], "r²SCAN+rVV10": [3.2, 4.9, 6.1], "optB88-vdW": [2.8, 4.5, 5.8], "RPBE": [2.8, 4.6, 5.8], "range": [0.5, 0.4, 0.3], "range_without_RPBE": [0.5, 0.4, 0.3]}}, "backward": {"rev-vdW-DF2_zero_point_change_to_the_top_eV": -0.01, "rev-vdW-DF2_prefactor_over_the_top_at_300_°C_per_s": "1.1e+13", "log10_rate_constant_per_s": {"rev-vdW-DF2": [-1.8, 0.8, 2.7], "r²SCAN+rVV10": [-4.1, -1.0, 1.1], "optB88-vdW": [-0.4, 2.0, 3.6], "RPBE": [-0.3, 2.1, 3.7], "range": [3.8, 3.1, 2.6], "range_without_RPBE": [3.7, 3.0, 2.5]}}}, "in_rev-vdW-DF2": {"apart": {"CHCCHCHC*": "C to 3 Ir; C to 1 Ir; C to 2 Ir", "CH*": "C to 3 Ir", "CCHCHC*": "C to 3 Ir (×2); C to 1 Ir (×2)"}, "along_the_path": {"top": {"eV_against_the_top_on_the_structures_mesh": 0.0, "parting_C6–C7_Å": 2.29, "bonded": "C to 3 Ir (×3)"}, "after": {"eV_against_the_top_on_the_structures_mesh": -0.01, "parting_C6–C7_Å": 2.24, "bonded": "C to 3 Ir (×3)"}}, "at_the_top": {"bonds_to_the_slab_Å": {"C1–Ir(s)": [2.0, 2.06, 2.07], "C6–Ir(s)": [1.95, 2.02, 2.41], "C7–Ir(s)": [1.94, 2.06, 2.1]}, "own_bonds_Å": {"C1–C2": 1.44, "C2–H3": 1.09, "C2–C4": 1.38, "C4–H5": 1.09, "C4–C6": 1.44, "C7–H8": 1.1}, "bader_charge_e": -0.78, "bader_charges_e": {"C1": -0.37, "C2": 0.02, "H3": 0.07, "C4": 0.02, "H5": 0.06, "C6": -0.3, "C7": -0.37, "H8": 0.09}, "work_function_eV": {"clean": 5.75, "with_it": 4.89}, "d_band_centre_of_the_bonded_atoms_when_clean_eV": -2.13, "largest_move_of_a_slab_atom_Å": 0.35, "wavenumbers_cm-1": "119i 174 280 337 353 439 475 497 505 646 665 710 755 786 865 873 1075 1115 1128 1334 1375 3034 3070 3088", "structure_Å": "C1 0.00 0.00 1.33; C2 -0.36 0.39 2.67; H3 -0.30 -0.30 3.51; C4 -0.88 1.67 2.77; H5 -1.28 2.08 3.70; C6 -0.92 2.37 1.51; C7 -3.03 3.25 1.42; H8 -3.12 3.23 2.51; Ir(s) -1.44 -0.79 0.06; Ir(s) 0.05 1.59 0.01; Ir(s) 1.39 -0.80 0.12; Ir(s) -2.79 1.60 0.21; Ir(s) -1.36 3.95 0.35; Ir(s) -4.19 4.00 0.06"}}, "run_times": ["a search for a fragment's poses with the learned potential PET-MAD (104 atoms): 664 s on 16 vCPUs (AMD EPYC).", "a search for a step's saddles with the learned potential PET-MAD, 2 runs (104 atoms): 1,133 to 1,485 s each on 16 vCPUs (AMD EPYC, Intel Xeon).", "rev-vdW-DF2 search for a saddle and its ends in our DFT code, with the learned potential PET-MAD choosing the steps, 3 runs (104 atoms): 1,392 to 4,359 s each on 16 vCPUs (AMD EPYC, Intel Xeon).", "rev-vdW-DF2 relaxation of a slab in our DFT code (96 atoms): 58 s on 16 vCPUs (AMD EPYC).", "rev-vdW-DF2 single point on a slab in our DFT code, with a search for lower electronic states, 3 runs (96 to 104 atoms): 30 to 627 s each on 16 vCPUs (AMD EPYC).", "r²SCAN+rVV10 single point on a slab in our DFT code, with a search for lower electronic states, 2 runs (96 to 104 atoms): 206 to 256 s each on 16 vCPUs (AMD EPYC).", "optB88-vdW single point on a slab in our DFT code, with a search for lower electronic states, 2 runs (96 to 104 atoms): 52 to 118 s each on 16 vCPUs (AMD EPYC).", "RPBE single point on a slab in our DFT code, with a search for lower electronic states, 2 runs (96 to 104 atoms): 39 to 77 s each on 16 vCPUs (AMD EPYC).", "searches for saddles and their ends with a learned potential, and not DFT (104 atoms): 44 s on one shared H100.", "rev-vdW-DF2 force constants of an adsorbate by finite differences in our DFT code, 2 runs (104 atoms): 672 to 817 s each on 16 vCPUs (AMD EPYC)."]}